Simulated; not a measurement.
{"formula": "LiCoFeO4", "space_group": "Imma", "property": "refractive index and optical absorption", "method": {"name": "r²SCAN+U by independent particles, moved to HSE06's gap, without excitons, local fields, phonons or spin–orbit coupling", "program": "dft", "known_error": "In our test on pyrite, in which so large a shift was set by d levels, this method put the edge of absorption over 1 eV too high."}, "notes": ["In a magnet one shift for all transitions is crude, and those within an ion's own shell, which colour many such crystals, are missing.", "The onsets share the error of HSE06's gap. In our tests on 44 magnetic insulators of 3d metals, HSE06 missed the measured gap, mostly an edge of absorption, by 0.7 eV on average, and was usually too wide.", "The remaining notes are on the crystal's structure and ground state.", "In our tests on oxides, the gap in r²SCAN with a U missed measured ones by 0.5 eV on average, and was about as often too wide as too narrow.", "r²SCAN+U can choose the wrong magnetic order, or give one to a crystal that really has none."], "caution": "Some of these results are doubtful; see the notes after them.", "structure": {"cell": {"a": 5.685, "b": 5.723, "c": 7.878}, "sites": [["Li", "4e", 0, 0.25, 0.6285], ["Co", "4c", 0.25, 0.25, 0.25], ["Fe", "4a", 0, 0, 0], ["O", "8h", 0, 0.0279, 0.2348], ["O", "8i", 0.2211, 0.25, 0.0079]], "relaxed_in": "r²SCAN+U (U = 2.3 eV on Co and 2.5 eV on Fe)", "starting_structure": "a calculated one from the Materials Project"}, "values": {"refractive_index_at_long_wavelengths": 2.39, "electronic_permittivity": 5.7, "refractive_index_at_589_nm": 2.53, "refractive_index_at_589_nm_by_polarisation": {"along a": 2.44, "along b": 2.61, "along c": 2.55}, "birefringence_at_long_wavelengths": 0.127, "birefringence_at_589_nm": 0.169, "abbe_number": 11, "onset_of_direct_absorption_at_1_per_μm_eV": 3.09, "onset_above_band_gap_eV": 0.15, "onset_of_direct_absorption_at_10_per_μm_eV": 3.47, "direct_absorption_at_589_nm_per_μm": 0, "efficiency_of_an_ideal_solar_cell_0.5_μm_thick_by_direct_absorption_percent": 3.4}, "ground_state": {"method": "r²SCAN+U", "program": "dft", "energy_above_hull_meV_per_atom": 56, "magnetic_order": "antiferromagnetic"}, "notes_on_the_results": {"notes": ["The shift to HSE06's gap, of 1.35 eV, is probably set by d or f levels. It would then be false for the other transitions, and this spectrum far from the real one.", "Every transition is moved up by 1.35 eV, which makes the least direct gap 3.07 eV, as in HSE06. The band gap in HSE06 is 2.94 eV, and without phonons nothing is absorbed between the two.", "The transition across r²SCAN+U's least direct gap is weak: its Kane energy 2|p|²/m is 0.19 eV, as a mean over polarisations (0.57 along a, 0.00 along b and 0.00 along c). Several states lie at each end, and the Kane energy is summed over those at one end. The first transition at that point whose mean Kane energy is 1 eV or more lies 1.59 eV higher.", "Some polarisation reaches 1 per μm at 3.07 eV, and at 3.43 eV all of them do, a spread of 0.36 eV. By axis, it is first reached at 3.07 eV along a, 3.33 eV along b and 3.43 eV along c.", "Up to 10 eV, the mean ε₂, smoothed by 0.1 eV, has peaks of 5.5 at 4.1 eV and 9.9 at 6.6 eV.", "Sunlight (AM1.5G) offers 2.2 mA/cm² above the band gap of 2.94 eV, of which a film 500 nm thick on a mirror, with no reflection at its front, absorbs 1.4 by direct transitions. With only the radiative loss of a perfect absorber with that gap, a film's efficiency would be 3.4%.", "If this gap lies between the filled and the empty d levels of Co, HSE06 may overstate it, since in pyrite it sets such levels over 1 eV farther apart than GW does (Zhang and Jiang, 2021, Front. Chem. 9, 747972). The onsets would then be too high, and the index too low.", "The remaining notes are on the crystal's structure and ground state.", "Learned potentials relaxed some other structures of this formula and put them higher, and DFT didn't calculate them, so one may still be lower."]}, "run_times": {"this_property": ["HSE06 single point with band energies (28 atoms, 36 k-points, bands at 6 k-points, spin-polarised): 2.3 min on 16 vCPUs (Intel Xeon).", "r²SCAN+U single point with independent-particle optics (28 atoms, 150 k-points, 75-point k-mesh for the optics, 225 bands, k·p interpolation between the k-points, spin-polarised): 99 s on 16 vCPUs (Intel Xeon).", "r²SCAN+U single point with independent-particle optics (28 atoms, 150 k-points, 1 k-point for the optics, 77 empty bands, spin-polarised): 62 s on 16 vCPUs (Intel Xeon).", "Together these used 80 vCPU-minutes."]}}